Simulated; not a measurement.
{"formula": "AuS2O6F2", "space_group": "P-1", "property": "orbital make-up of the electronic states", "method": {"name": "r²SCAN+rVV10, with Löwdin's projections of the states", "program": "our DFT code", "known_error": "In our tests on 61 crystals, our DFT code and VASP agreed within 0.05 eV on a centre and 1 point on a share nine times in ten, but another choice of orbitals often changes a share by 10 to 60% of itself, and typically moves a centre by 0.1 eV, or by 0.3 for an early metal's d and 0.7 for a metal's p."}, "notes": ["Our DFT code projects the states on free atoms' orbitals, made orthogonal by Löwdin's method, and our own script averages over energy, so counts and shares are approximate.", "A shell's centre is the mean energy of the middle 80% of its filled states, over all its element's atoms, and its marks are the means around their 10% and 90% points. Its count includes its share of the bonds, so a formally empty shell has one too.", "What a shell has below the lowest energy that is counted, as in the 2s bands of N, O and F, is left out, so its count can be short.", "Energies are from the valence-band top, and states are counted down to −12 eV. A shell may have gaps between its marks, so its centre is a mean and needn't be a level. Weight in a distant band can pull a mark far out, and the centre too.", "The shares of the highest filled and the lowest empty state are means over any states that are degenerate with them. Those within 0.3 eV can differ, since a flatter band nearby can outweigh that state.", "The rest of the states lies in shells that aren't named, such as most elements' outer s, or in no orbital, as between the atoms. Most metals' empty p shells aren't projected on, so their neighbours' counts and shares take in part of that weight.", "These states are calculated without spin–orbit coupling, which would split Au 5d.", "The remaining notes are on the crystal's structure and ground state.", "Without a U, the gap in r²SCAN+rVV10 of a compound with moments on an open d shell can be several times too narrow.", "r²SCAN+rVV10 can choose the wrong magnetic order, or give one to a crystal that really has none."], "caution": "The crystal's structure or ground state is in some doubt; see the notes after the results.", "values": {"filled_shells": {"Au 5d": {"electrons_per_atom": 9.2, "centre_eV": -2.61, "lower_mark_eV": -5.7, "upper_mark_eV": -1.0}, "S 3p": {"electrons_per_atom": 1.3, "centre_eV": -7.4, "lower_mark_eV": -9.6, "upper_mark_eV": -3.7}, "O 2p": {"electrons_per_atom": 4.8, "centre_eV": -4.13, "lower_mark_eV": -8.1, "upper_mark_eV": -1.6}, "F 2p": {"electrons_per_atom": 5.4, "centre_eV": -6.02, "lower_mark_eV": -9.9, "upper_mark_eV": -3.6}}, "shares_within_0.3_eV_of_the_valence_band_top_percent": {"Au 5d": 45, "O 2p": 45, "F 2p": 2, "S 3p": 2, "the rest": 7}, "shares_within_0.3_eV_of_the_conduction_band_bottom_percent": {"Au 5d": 57, "O 2p": 31, "S 3p": 2, "F 2p": 2, "the rest": 8}, "shares_of_the_highest_filled_state_percent": {"O 2p": 46, "Au 5d": 45, "F 2p": 2, "S 3p": 2, "the rest": 6}, "shares_of_the_lowest_empty_state_percent": {"Au 5d": 59, "O 2p": 29, "S 3p": 2, "F 2p": 2, "the rest": 8}}, "structure": {"cell": {"a": 4.863, "b": 5.053, "c": 6.986, "alpha": 91.05, "beta": 96.29, "gamma": 114}, "sites": [["Au", "1a", 0, 0, 0], ["S", "2i", 0.3306, 0.6906, 0.7497], ["O", "2i", 0.0537, 0.6778, 0.8229], ["O", "2i", 0.3677, 0.4255, 0.7577], ["O", "2i", 0.4033, 0.0407, 0.1828], ["F", "2i", 0.2728, 0.7379, 0.5319]], "relaxed_in": "r²SCAN+rVV10", "starting_structure": "a calculated one from the Alexandria database"}, "ground_state": {"method": "r²SCAN+rVV10", "program": "our DFT code", "energy_above_hull_meV_per_atom": 34, "magnetic_order": "antiferromagnetic"}, "notes_on_the_results": {"notes": ["The remaining notes are on the crystal's structure and ground state.", "The crystal's relaxation began in space group P-3 with 11 atoms in the primitive cell, and didn't keep that symmetry.", "Against the structure on which the magnetic orders were first compared, the lowest one's relaxation strains the crystal by up to 9.7% and shifts atoms by up to 0.58 Å."]}, "run_times": {"this_property": ["Our DFT code, r²SCAN+rVV10 single point with density of states (22 atoms, 80 k-points, 704-point k-mesh for the density of states, spin-polarised): 2.2 min on 16 vCPUs (AMD EPYC)."]}}